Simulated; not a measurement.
{"material": "amorphous SiO₂/largely crystalline HfO₂ with an oxide layer of 75% Ge and 25% Pm", "family": "dipole layers between amorphous silica and largely crystalline hafnia", "design": {"dopant": "Ge", "codopant": "Pm", "share": 25}, "added_cations_1e14_per_cm2": {"Ge": 5.44, "Pm": 1.81}, "method": "Learned potentials made this structure. NEP89 quenched the two films, and PET-MAD relaxed them, and then, with every mass set to 25 u, melted the middle of the stack at 5000 K, held it at 3200 K for 4.5 ps, cooled it to 1400 K in 9 ps and then to 100 K, and relaxed it. r²SCAN in our DFT code at 500 eV (PAW, Γ point, dipole correction) then relaxed it for up to 12 steps, towards 0.12 eV/Å. Atoms tagged 0 stayed where the potentials put them, and those tagged 2 moved as one body. The undoped stacks' and crystalline oxides' values were calculated beforehand in our DFT code, with the same PAW files. A threshold shift is the vacuum step of a blank, which is the same stack with a layer of HfO₂, less this stack's. The learned potential is poor for open 4f shells, so it melted La in place of Pm, and only the DFT relaxation tells the two apart. There Pm is trivalent, with its 4f electrons held in the core, so their levels are left out of the gap.", "check_against_measurements": "This method missed its check: for six elements, differences between mean shifts were 0.32 V off, where 0.25 was allowed and predicting no change gives 0.44. That supports a large change's direction, and not its size. The other quantities are unchecked. No measured shift was compared for Ge. No measured shift was compared for Pm.", "limits": "There is no silicon channel, gate metal or fixed charge, and the layer was put at the interface by hand. The potentials have no explicit long-range electrostatics. PET-MAD's energies favour large dipoles more than r²SCAN's do, so it probably exaggerates differences between layers. The slab's free faces can set its gap. The melt's height is fixed by an assumed volume for each oxide, which the added thickness mostly repeats.", "note": "This is one small glass. Its step scatters from glass to glass by 0.6 to 1.2 V, depending on the layer, so only the mean of many is a prediction. A state's shares are as our DFT code divides it among the atoms, and another division would give other shares.", "caution": "Some of these results are doubtful; see the notes after them.", "zero_of_the_shifts": "The blank only adds HfO₂ to HfO₂, which should shift nothing, yet its vacuum step lies 0.26 ± 0.05 V from that of the stack with no layer, for an unknown cause. So the zero of these shifts is unsure by about that much, and those from the blank were mostly more negative than the measured ones. This layer's mean shift is negative from the blank and positive from the stack with no layer, so the calculation doesn't show which way it moves a threshold.", "threshold_shift_of_all_cells_V": {"mean": -0.128, "standard_error": 0.075, "cells": 126, "mean_from_the_stack_with_no_layer": 0.147}, "r2SCAN": {"vacuum_step_hafnia_less_silica_eV": -1.041, "slab_gap_eV": 4.096, "highest_filled_state_shares": {"O": 0.95, "Si": 0.0, "Hf": 0.05, "Pm": 0.0, "Ge": 0.0}, "lowest_empty_state_shares": {"O": 0.62, "Si": 0.01, "Hf": 0.13, "Pm": 0.03, "Ge": 0.21}, "threshold_shift_V": -0.958, "largest_force_left_eV_per_angstrom": 0.548, "dopants": {"Ge": {"effective_coordination_number": 4.47, "oxygen_bond_angstrom": 1.804, "share_of_its_oxygens_on_Si": 0.0, "share_of_its_oxygens_on_Hf": 0.86}, "Pm": {"effective_coordination_number": 5.58, "oxygen_bond_angstrom": 2.408, "share_of_its_oxygens_on_Si": 0.25, "share_of_its_oxygens_on_Hf": 0.75}}, "Si_O_Si_bridges": 47, "oxygens_on_one_Si": 2, "O_O_bonds": 0}, "HSE06_on_that_structure": {"vacuum_step_hafnia_less_silica_eV": -1.09, "slab_gap_eV": 5.177}, "structure_from_the_learned_potentials": {"cell_angstrom": [10.5, 10.5, 29.0], "elements": "O O O O Si O O Si O O O Si O O Si O O Si O O O O O O O O O O Si O Si O Si O O Si O Si O O O O Si O Si O O Si O O Si Si Si O O Si O O O O O Si Si O Si Si O Si Si Si O O O O O O O O O O O Hf Hf O Hf Hf O O O O O O O O O O O O O Hf O Hf O Hf O O O Hf O O O O Hf O O O O O Hf O Hf O Hf Hf Hf Hf Hf Hf Hf Hf O O O Hf Hf O O Hf O O O Hf O Hf O O Pm O Ge Ge O O O O Ge Pm Ge Ge O Ge O O O O O O O", "tags": "10111101010011110011001101001001100010001001010101010111000000010100100111211111222121211122212122222212121112221111221211211111212212222222111211111111111111111111111", "positions_angstrom": [[1.38, 1.95, 9.819], [8.316, 8.392, 5.34], [5.044, 4.333, 12.004], [1.895, 0.37, 11.815], [2.527, 1.577, 10.916], [4.745, 5.653, 18.128], [6.318, 6.711, 5.162], [4.515, 2.947, 12.658], [1.421, 1.264, 5.416], [6.345, 0.813, 10.132], [6.534, 1.057, 5.84], [5.37, 5.598, 5.853], [4.614, 9.241, 10.24], [4.372, 5.111, 9.5], [8.564, 9.114, 11.41], [10.483, 3.186, 12.433], [9.181, 1.003, 5.482], [1.27, 0.757, 8.712], [7.674, 10.301, 12.1], [8.051, 2.357, 11.587], [0.269, 9.429, 5.616], [5.67, 9.144, 5.648], [6.607, 5.969, 10.676], [3.25, 7.418, 9.019], [2.613, 5.385, 7.456], [8.56, 4.944, 12.081], [7.86, 4.992, 8.018], [8.038, 2.604, 7.198], [5.082, 5.529, 10.908], [3.978, 0.631, 5.616], [2.709, 4.539, 6.072], [9.093, 6.27, 9.877], [3.59, 8.003, 10.501], [3.137, 3.019, 6.37], [5.168, 0.045, 7.914], [8.206, 8.943, 8.24], [1.136, 9.866, 9.512], [0.126, 0.5, 5.999], [1.202, 4.577, 5.48], [2.591, 0.856, 7.786], [3.036, 2.724, 11.922], [9.595, 8.329, 7.662], [6.825, 8.054, 5.923], [4.284, 6.857, 11.418], [2.78, 1.459, 6.285], [3.827, 1.157, 10.061], [8.992, 4.563, 5.678], [8.12, 6.221, 11.187], [10.44, 6.802, 5.688], [5.669, 1.757, 12.51], [10.389, 5.257, 6.161], [1.167, 9.583, 11.114], [3.793, 6.082, 8.297], [10.165, 9.358, 11.653], [9.465, 3.728, 9.912], [6.95, 1.193, 11.59], [3.939, 5.173, 5.184], [8.042, 10.459, 7.675], [7.034, 8.044, 7.552], [0.086, 0.824, 7.611], [4.993, 6.322, 7.254], [9.786, 8.22, 6.046], [7.77, 4.099, 6.668], [8.199, 9.044, 9.834], [9.235, 4.966, 8.887], [4.986, 0.163, 9.524], [6.305, 4.276, 6.01], [5.329, 0.082, 6.291], [9.204, 3.521, 11.534], [7.97, 1.132, 6.563], [10.423, 5.112, 7.795], [2.21, 8.358, 11.291], [7.15, 0.079, 19.49], [10.383, 3.609, 20.174], [5.782, 7.081, 23.784], [9.872, 7.115, 20.211], [7.256, 4.873, 17.742], [7.188, 3.532, 19.976], [5.958, 4.33, 15.416], [0.389, 7.335, 17.821], [8.544, 1.829, 22.022], [1.824, 8.826, 23.41], [4.411, 0.077, 22.311], [4.53, 8.95, 18.149], [9.658, 3.579, 22.311], [6.285, 5.289, 19.603], [5.823, 5.324, 21.828], [2.401, 4.974, 18.996], [9.9, 4.987, 17.945], [7.108, 7.03, 19.901], [8.224, 7.075, 23.837], [2.972, 0.077, 23.835], [3.296, 5.328, 22.023], [7.068, 8.67, 17.835], [0.531, 7.079, 23.782], [4.591, 3.536, 19.924], [5.782, 3.577, 23.786], [0.574, 8.825, 21.826], [2.972, 3.577, 23.838], [1.824, 5.327, 23.41], [8.223, 0.076, 23.835], [7.076, 8.826, 23.412], [3.589, 3.589, 16.872], [1.825, 1.825, 23.411], [1.942, 7.337, 19.676], [0.573, 5.328, 21.824], [1.74, 10.301, 19.672], [0.32, 8.805, 19.437], [4.558, 7.096, 20.125], [3.295, 1.828, 22.022], [8.546, 8.826, 22.022], [8.544, 5.328, 22.02], [5.618, 8.711, 16.448], [9.835, 0.02, 20.251], [4.756, 1.571, 18.068], [1.554, 0.832, 14.771], [8.223, 3.578, 23.838], [5.822, 1.819, 21.829], [3.404, 0.152, 18.655], [0.572, 1.818, 21.826], [4.341, 5.281, 16.049], [4.656, 0.07, 20.227], [7.075, 1.825, 23.413], [6.091, 8.722, 19.697], [0.275, 0.919, 16.498], [0.47, 5.53, 19.668], [0.527, 1.631, 19.825], [8.869, 3.32, 17.229], [4.41, 3.578, 22.315], [6.177, 1.867, 19.631], [2.972, 7.076, 23.836], [5.823, 8.825, 21.828], [2.318, 2.114, 18.89], [9.661, 0.078, 22.309], [7.075, 5.327, 23.413], [3.295, 8.827, 22.021], [0.532, 3.579, 23.78], [4.41, 7.079, 22.312], [5.782, 0.078, 23.784], [0.531, 0.077, 23.782], [9.912, 1.803, 18.208], [8.057, 0.005, 17.565], [0.303, 2.903, 16.124], [9.661, 7.078, 22.309], [7.274, 2.027, 17.685], [6.649, 10.335, 16.03], [1.388, 3.357, 14.184], [2.95, 5.677, 14.638], [7.255, 5.478, 16.041], [3.38, 3.482, 18.619], [9.948, 9.76, 17.727], [0.495, 5.99, 15.445], [2.125, 10.258, 17.017], [8.518, 4.279, 15.542], [1.981, 6.904, 15.475], [5.543, 1.907, 15.821], [9.896, 6.382, 16.796], [3.344, 6.637, 18.856], [8.956, 0.949, 15.92], [2.543, 9.984, 15.309], [4.032, 2.951, 14.192], [5.842, 6.788, 15.793], [3.083, 6.949, 16.905], [8.218, 7.633, 11.995], [8.398, 6.884, 16.093], [4.27, 9.942, 15.302], [1.832, 8.47, 14.733]]}, "structure_after_r2SCAN": {"cell_angstrom": [10.5, 10.5, 29.0], "elements": "O O O O Si O O Si O O O Si O O Si O O Si O O O O O O O O O O Si O Si O Si O O Si O Si O O O O Si O Si O O Si O O Si Si Si O O Si O O O O O Si Si O Si Si O Si Si Si O O O O O O O O O O O Hf Hf O Hf Hf O O O O O O O O O O O O O Hf O Hf O Hf O O O Hf O O O O Hf O O O O O Hf O Hf O Hf Hf Hf Hf Hf Hf Hf Hf O O O Hf Hf O O Hf O O O Hf O Hf O O Pm O Ge Ge O O O O Ge Pm Ge Ge O Ge O O O O O O O", "tags": "10111101010011110011001101001001100010001001010101010111000000010100100111211111222121211122212122222212121112221111221211211111212212222222111211111111111111111111111", "positions_angstrom": [[1.397, 1.957, 9.805], [8.316, 8.392, 5.34], [5.116, 4.309, 11.93], [1.96, 0.339, 11.734], [2.559, 1.579, 10.882], [4.916, 5.019, 17.778], [6.318, 6.711, 5.162], [4.576, 2.944, 12.597], [1.421, 1.264, 5.416], [6.38, 0.805, 10.119], [6.534, 1.057, 5.84], [5.37, 5.598, 5.853], [4.612, 9.268, 10.249], [4.386, 5.111, 9.485], [8.59, 9.095, 11.407], [10.556, 3.159, 12.342], [9.181, 1.003, 5.482], [1.27, 0.757, 8.712], [7.694, 10.279, 12.096], [8.088, 2.334, 11.583], [0.269, 9.429, 5.616], [5.67, 9.144, 5.648], [6.65, 5.974, 10.649], [3.282, 7.43, 9.006], [2.613, 5.385, 7.456], [8.585, 4.921, 12.072], [7.86, 4.992, 8.018], [8.038, 2.604, 7.198], [5.126, 5.538, 10.872], [3.978, 0.631, 5.616], [2.709, 4.539, 6.072], [9.126, 6.268, 9.877], [3.615, 8.005, 10.493], [3.137, 3.019, 6.37], [5.168, 0.045, 7.914], [8.206, 8.943, 8.24], [1.126, 9.856, 9.483], [0.126, 0.5, 5.999], [1.202, 4.577, 5.48], [2.591, 0.856, 7.786], [3.073, 2.704, 11.915], [9.595, 8.329, 7.662], [6.825, 8.054, 5.923], [4.341, 6.867, 11.394], [2.78, 1.459, 6.285], [3.873, 1.21, 10.024], [8.992, 4.563, 5.678], [8.157, 6.205, 11.189], [10.44, 6.802, 5.688], [5.704, 1.722, 12.503], [10.389, 5.257, 6.161], [1.189, 9.561, 11.081], [3.793, 6.082, 8.297], [10.189, 9.353, 11.635], [9.45, 3.715, 9.889], [6.994, 1.173, 11.574], [3.939, 5.173, 5.184], [8.042, 10.459, 7.675], [7.034, 8.044, 7.552], [0.086, 0.824, 7.611], [4.993, 6.322, 7.254], [9.786, 8.22, 6.046], [7.77, 4.099, 6.668], [8.208, 9.033, 9.834], [9.235, 4.966, 8.887], [5.007, 0.175, 9.52], [6.305, 4.276, 6.01], [5.329, 0.082, 6.291], [9.24, 3.504, 11.52], [7.97, 1.132, 6.563], [10.423, 5.112, 7.795], [2.218, 8.328, 11.256], [7.263, -0.328, 19.087], [10.438, 3.098, 19.752], [5.901, 6.586, 23.369], [10.033, 6.642, 19.677], [7.529, 4.515, 17.457], [7.356, 3.088, 19.619], [6.201, 3.828, 15.21], [0.714, 7.088, 16.768], [8.664, 1.335, 21.606], [1.944, 8.332, 22.995], [4.53, -0.417, 21.896], [4.684, 8.591, 17.662], [9.778, 3.085, 21.896], [6.438, 4.859, 19.224], [5.942, 4.83, 21.413], [2.571, 4.415, 18.717], [10.189, 4.662, 17.523], [7.189, 6.632, 19.504], [8.343, 6.581, 23.421], [3.092, -0.417, 23.42], [3.415, 4.833, 21.607], [7.201, 8.288, 17.405], [0.651, 6.585, 23.367], [4.733, 3.025, 19.617], [5.901, 3.082, 23.37], [0.694, 8.331, 21.41], [3.092, 3.082, 23.423], [1.943, 4.832, 22.995], [8.343, -0.418, 23.419], [7.196, 8.332, 22.996], [3.622, 3.135, 16.522], [1.944, 1.331, 22.995], [1.958, 6.77, 19.058], [0.692, 4.833, 21.409], [1.858, 9.769, 19.261], [0.449, 8.332, 18.892], [4.621, 6.649, 19.684], [3.415, 1.334, 21.606], [8.666, 8.332, 21.606], [8.663, 4.834, 21.605], [5.789, 8.342, 16.006], [9.962, -0.521, 19.817], [4.816, 1.234, 17.73], [1.673, 0.458, 14.4], [8.342, 3.084, 23.423], [5.942, 1.325, 21.413], [3.507, -0.294, 18.273], [0.691, 1.324, 21.411], [4.448, 4.756, 15.617], [4.771, -0.448, 19.819], [7.194, 1.331, 22.997], [6.189, 8.322, 19.254], [0.375, 0.556, 16.035], [0.646, 4.993, 19.324], [0.616, 1.117, 19.412], [9.022, 2.936, 16.915], [4.529, 3.084, 21.899], [6.324, 1.469, 19.26], [3.092, 6.582, 23.42], [5.943, 8.331, 21.413], [2.427, 1.621, 18.583], [9.78, -0.416, 21.894], [7.195, 4.833, 22.997], [3.415, 8.333, 21.606], [0.652, 3.085, 23.365], [4.53, 6.585, 21.896], [5.902, -0.416, 23.369], [0.651, -0.417, 23.367], [9.938, 1.303, 17.845], [8.189, -0.341, 17.172], [0.48, 2.534, 15.893], [9.78, 6.584, 21.894], [7.337, 1.673, 17.286], [6.794, 10.005, 15.642], [1.467, 3.366, 14.05], [3.005, 5.389, 14.373], [7.39, 5.093, 15.747], [3.564, 2.937, 18.26], [10.055, 9.339, 17.244], [0.63, 5.462, 14.875], [2.242, 9.885, 16.65], [8.774, 3.99, 15.258], [2.0, 6.592, 15.348], [5.648, 1.523, 15.56], [10.043, 5.876, 16.213], [3.478, 6.052, 18.433], [9.038, 0.716, 15.537], [2.695, 9.642, 14.946], [4.111, 3.013, 14.13], [5.96, 6.332, 15.467], [3.312, 6.406, 16.611], [8.247, 7.618, 11.996], [8.514, 6.522, 15.729], [4.428, 9.74, 14.958], [2.131, 8.075, 14.4]]}, "notes_on_the_results": {"known_limit": "Where our DFT code holds a lanthanide's 4f shell in the core, it uses pslibrary's PAW files with an added f projector. That projector was set by agreement with VASP, so a repeat in VASP isn't wholly independent. "}, "run_times": ["melt and quench of 2 cells with the learned potential PET-MAD, 64 runs (167 atoms): 2,065 to 4,726 s each on 4 vCPUs (AMD EPYC, Intel Xeon).", "r²SCAN relaxation in our DFT code, 127 runs (167 atoms): 105 to 1,175 s each on 16 vCPUs (AMD EPYC, Intel Xeon).", "HSE06 single point in our DFT code, 4 runs (167 atoms): 451 to 855 s each on 16 vCPUs (AMD EPYC)."]}